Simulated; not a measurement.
{"formula": "RbNaNpBr6", "space_group": "P-31c", "property": "orbital make-up of the electronic states", "method": {"name": "r²SCAN+U (U = 1 eV on Np), with Löwdin's projections of the states", "program": "dft", "known_error": "We haven't tested it with a U on an f shell, and without a U another choice of orbitals often changes a share by 10 to 60% of itself, and typically moves a centre by 0.1 eV, or by 0.3 for an early metal's d and 0.7 for a metal's p."}, "notes": ["The DFT code projects the states on free atoms' orbitals, made orthogonal by Löwdin's method, and our own script averages over energy, so counts and shares are approximate.", "A shell's centre is the mean energy of the middle 80% of its filled states, over all its element's atoms, and its marks are the means around their 10% and 90% points. Its count includes its share of the bonds, so a formally empty shell has one too.", "Energies are from the valence-band top, and states are counted down to −12 eV, or −17 for Rb 4p, Np 6d and Br 4p. A shell may have gaps between its marks, so its centre is a mean and needn't be a level. Weight in a distant band can pull a mark far out, and the centre too.", "The U lowers the filled states of the shell that it acts on and raises the empty ones, so these figures depend on its size.", "In reality the 5f states of Np are much changed by spin–orbit coupling and by correlation, which are left out, so their figures are only a rough guide.", "The shares of the highest filled and the lowest empty state are means over any states that are degenerate with them. Those within 0.3 eV can differ, since a flatter band nearby can outweigh that state.", "The rest of the states lies in shells that aren't named, such as most elements' outer s, or in no orbital, as between the atoms. Most metals' empty p shells aren't projected on, so their neighbours' counts and shares take in part of that weight.", "The d shell of Np is wide enough to take in part of the neighbours' states, so its weight in the filled states can be too high.", "These states are calculated without spin–orbit coupling, which would split Br 4p and Rb 4p.", "The remaining notes are on the crystal's structure and ground state.", "The ground state's moments on neptunium are the spins alone, without the orbital moments that spin–orbit coupling brings. The real moments on neptunium, and their order, may be quite different, or they may vanish.", "With spin–orbit coupling a gap in r²SCAN+U is usually too narrow, so it needn't be nearer the real one than the gap without.", "r²SCAN+U can choose the wrong magnetic order, or give one to a crystal that really has none."], "caution": "The crystal's structure or ground state is in some doubt; see the notes after the results.", "values": {"filled_shells": {"Rb 4p": {"electrons_per_atom": 6.0, "centre_eV": -9.08, "lower_mark_eV": -9.1, "upper_mark_eV": -9.1}, "Np 6d": {"electrons_per_atom": 2.2, "centre_eV": null, "lower_mark_eV": null, "upper_mark_eV": -1.3}, "Np 5f": {"electrons_per_atom": 3.8, "centre_eV": -0.87, "lower_mark_eV": -1.4, "upper_mark_eV": -0.1}, "Br 4p": {"electrons_per_atom": 5.4, "centre_eV": -1.07, "lower_mark_eV": -2.1, "upper_mark_eV": -0.2}}, "shares_within_0.3_eV_of_the_valence_band_top_percent": {"Br 4p": 81, "Np 5f": 18, "the rest": 1}, "shares_within_0.3_eV_of_the_conduction_band_bottom_percent": {"Np 5f": 83, "Br 4p": 15, "the rest": 2}, "shares_of_the_highest_filled_state_percent": {"Br 4p": 71, "Np 5f": 29}, "shares_of_the_lowest_empty_state_percent": {"Np 5f": 86, "Br 4p": 12, "the rest": 3}, "other_spins_edge_below_the_valence_band_top_eV": 0.24, "other_spins_edge_above_the_conduction_band_bottom_eV": 0.8, "top_and_bottom_have_opposite_spins": false}, "structure": {"cell": {"a": 7.468, "c": 14.816}, "sites": [["Rb", "2b", 0, 0, 0], ["Na", "2c", "1/3", "2/3", 0.25], ["Np", "2d", "2/3", "1/3", 0.25], ["Br", "12i", 0.0192, 0.3753, 0.6414]], "relaxed_in": "r²SCAN+U (U = 1 eV on Np)", "starting_structure": "a calculated one from the Alexandria database"}, "ground_state": {"method": "r²SCAN+U", "program": "dft", "energy_above_hull_meV_per_atom": 6, "magnetic_order": "ferromagnetic", "kind_of_order_is_decided_in_this_method": false}, "notes_on_the_results": {"notes": ["Part of Np 6d lies far down, among the s bands, which pull its lower mark down to −13.3 eV, and can pull its centre too, which comes out at −3.37 eV, so neither is given as a value.", "The highest energy at which Rb 4p holds most of the states is −9.06 eV, and the next band begins 6.55 eV above that.", "The remaining notes are on the crystal's structure and ground state.", "The magnetic order is undecided, since the lowest states are too close to rank with confidence. The spins lie 7.5 Å or more apart and hardly couple, so they would be paramagnetic at all but the lowest temperatures.", "The gap depends on the order: in r²SCAN+U and on the same k-points, another state, with opposed spins and no net moment, has a gap that is 0.08 eV wider.", "The electrons with a U may settle in several states, and this is the lowest that a search found in this cell."]}, "run_times": {"this_property": ["r²SCAN+U single point with density of states (18 atoms, 48 k-points, 324-point k-mesh for the density of states, spin-polarised): 2.1 min on 16 vCPUs (Intel Xeon)."]}}